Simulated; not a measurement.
{"material": "A free film of polar orthorhombic (Pca2₁) Hf0.5Zr0.5O2 with (101) faces, 8 layers of cations thick, at its crystal's own lattice, bare", "series": ["A free film of Hf0.5Zr0.5O2, about 1.5 nm thick, at its crystal's own lattice, bare. What changes is the phase and its face.", "A free film of a compound in the phase polar orthorhombic (Pca2₁) with (101) faces, 8 layers of cations thick, at its crystal's own lattice, bare. What changes is the compound.", "A free film of Hf0.5Zr0.5O2 with faces that come from the fluorite cube's {110}, 8 layers of cations thick, at its crystal's own lattice, bare. What changes is the phase and its face.", "A free film of polar orthorhombic (Pca2₁) Hf0.5Zr0.5O2 with (101) faces, at its crystal's own lattice, bare. What changes is the thickness.", "A free film of polar orthorhombic (Pca2₁) Hf0.5Zr0.5O2 with (101) faces, 8 layers of cations thick, bare. What changes is the strain.", "A free film of polar orthorhombic (Pca2₁) Hf0.5Zr0.5O2 with (101) faces, 8 layers of cations thick, at its crystal's own lattice. What changes is what cancels the polarisation's bound charge.", "A free film of polar orthorhombic (Pca2₁) Hf0.5Zr0.5O2 with (101) faces, 8 layers of cations thick, at its crystal's own lattice, with both faces ended alike. What changes is the ending."], "method": "Plane-wave PAW DFT in VASP 6.6.1, with static nuclei and a 600 eV cutoff, on a neutral periodic film of Zr8Hf8O32 with 14 Å of vacuum and a dipole correction. It was cut from the crystal's r²SCAN+rVV10 structure (indexed on a cell of 5.248, 5.039 and 5.061 Å at 90.0°, 90.2° and 90.0°), with a face of 5.039 × 7.304 Å at 90.0°. Hf and Zr fill alternate planes, which cross the film. Energies are on a 2×1 k-mesh that is shifted off Γ. Levels are on a 2×2 one with Γ, which can miss a band's edge, and so are HSE06's energies, as differences from r²SCAN+rVV10's. One-shot HSE06 is HSE06's energy and levels on r²SCAN+rVV10's orbitals, without self-consistency. There is no vibrational energy, substrate or electrode. The learned potential PET-MAD, with an electrostatic term of ours, relaxed 474 arrangements of a face on 1 cut between the layers of cations, with the inside held, and then 23 whole films. It also relaxed 23 starts made from the forms that like films take at another thickness or strain, in a smaller cell or in a like compound, or from its own with Hf and Zr exchanged. With steps from PET-MAD, r²SCAN+rVV10 relaxed 5 structures, and this is the lowest that keeps the phase. The others ended -0.05, -0.05, +0.08 and -0.96 eV from it. No larger cell was searched, and no other phase unless this film or a like one fell into it. Every atom was free, with no symmetry. The other functionals' values are single points on that structure and on its crystal's. By our own marks, a film keeps its phase if at most a twentieth of its middle layers' bonds break, as few are new, and as vectors they lie within 0.35 Å of the crystal's on average. A bond that moves by over 1.2 Å counts as broken.", "known_errors": ["r²SCAN+rVV10's bare surface energies, as means over Wulff shapes, against 17 measured on oxides, nearly all by calorimetry on powders: 28% off on average (our mark is 25%), and 7 are too large in size; the changes between them are 79% off (mark 50%), and 37 of 49 go the right way. This missed our marks. The measurements disagree too: monoclinic ZrO2 has 3.45 J/m² by its heat of solution (Radha et al., 2009), and 1.93 by that of adsorbing water (Drazin and Castro, 2015).", "r²SCAN+rVV10's shifts of the outer atoms, against 18 from diffraction on TiO2, Al2O3, MgO and ZnO: 64% off on average (our mark is 40%), and 12 are too large in size; 16 of 18 have the right sign. This missed our marks.", "The crystals' ionisation energies in HSE06, one-shot or self-consistent, against 9 from photoemission on oxides and GaN: 7% off on average (our mark is 10%), and 3 are too large in size; the changes between them are 71% off (mark 50%), and 24 of 27 go the right way. This missed our marks.", "A search with twice the effort, from another seed, found a lower form, by over 0.02 J/m², in 0 of 40 bare films that keep their phase. The largest gain was 0.00 J/m², or 0% of their mean surface energy.", "The records give the forms so found, but a film with no such start may have missed as much.", "In PBEsol, Quantum ESPRESSO's energies for each area differ from VASP's by 1.1% on average, in 82 of our bare films.", "On average over the 306 of our bare Hf0.5Zr0.5O2 films that had both, one-shot HSE06 differs from self-consistent HSE06 by 0.2% in the energy for each area, +0.05 eV (+0.6%) in the ionisation energy and +0.13 eV (+2.4%) in the gap."], "doubts": ["Some of these results are doubtful; see the notes after them."], "thickness_at_the_crystal's_density_nm": 1.45, "r²SCAN+rVV10_phase": "Of the 81 bonds that its middle has as cut, it has broken 1, and it has made 1 new. As vectors they lie 0.22 Å from the crystal's. The coordination there is 6.6. So it keeps its phase. It is only metastable, as another film that was found lies 0.96 eV a cell (60 meV per cation) lower in r²SCAN+rVV10, at the same lattice. Of the 81 bonds that that one's middle has as cut, it has broken 18, and it has made 9 new. As vectors they lie 0.76 Å from the crystal's. The coordination there is 6.8. So it has left its phase, as it was cut. Of the compound's crystals that we calculated, each turned and strained to fit, the nearest to its middle is polar orthorhombic (Pca2₁), with the atoms a root-mean-square 0.08 Å off, and the next is non-polar orthorhombic (Pbcn), at 0.41 Å. So it may be the same phase turned or shifted.", "energies": {"about": "The film's energy over that of its crystal, for the area of its two faces, so it's their mean.", "excess_energy_J_per_m2": {"r²SCAN+rVV10": 2.207, "r²SCAN": 1.951, "PBEsol": 1.832, "LDA": 2.056, "one-shot HSE06": 1.803, "HSE06": 1.796, "spread_as_percent_of_the_main_value": 19}, "the_compound's_usual_phase": "monoclinic (P2₁/c)", "the_film's_energy_over_that_phase's_crystal_meV_per_cation": {"r²SCAN+rVV10": 672.4, "r²SCAN": 614.8, "PBEsol": 581.2, "LDA": 633.6, "one-shot HSE06": 583.9, "HSE06": 582.1}, "its_own_crystal's_part_of_that_meV_per_cation": {"r²SCAN+rVV10": 38.7, "r²SCAN": 54.6, "PBEsol": 55.2, "LDA": 43.3, "one-shot HSE06": 66.1, "HSE06": 66.5}}, "r²SCAN+rVV10_stress": {"about": "The film's stress beyond its crystal's, as the mean of its two faces. It's positive where a face would shrink, and x is along the cell's first axis.", "excess_stress_N_per_m": {"xx": -3.37, "yy": 1.66, "xy": -0.22}}, "r²SCAN+rVV10_polarisation": {"the_crystal's_bound_charge_by_formal_charges": "0.87 e on each face of the cell (38 μC/cm²), positive on the bottom", "cations'_mean_shift_against_the_anions_along_x_y_and_the_normal_A": {"in_the_crystal": [0.0, -0.211, -0.197], "in_the_film's_middle": [-0.014, -0.163, -0.045]}, "about_that_shift": "The film's is the crystal's, plus the mean change in each middle cation's offset from the centre of the 8 anions that are its nearest in the unstrained crystal.", "that_shift_in_the_middle_along_the_crystal's_as_percent_of_it": 52}, "levels_eV": {"the_top's_vacuum_over_the_bottom's": {"r²SCAN+rVV10": 2.12, "r²SCAN": 2.13, "PBEsol": 1.96, "LDA": 1.95, "HSE06": 2.26}, "about_the_edges": "Against the vacuum beside each face. The film's own edges are its last filled and first empty levels, wherever in the film they lie. The crystal's edges are those of the bulk, placed by the mean potential at the middle layers' cations, so they leave out surface states and confinement.", "the_film's_own_edges": {"r²SCAN+rVV10": {"top": {"ionisation_energy": 6.7, "electron_affinity": 3.96}, "bottom": {"ionisation_energy": 4.57, "electron_affinity": 1.83}, "gap": 2.74}, "one-shot HSE06": {"top": {"ionisation_energy": 7.46, "electron_affinity": 3.57}, "bottom": {"ionisation_energy": 5.34, "electron_affinity": 1.45}, "gap": 3.89}, "HSE06": {"top": {"ionisation_energy": 7.42, "electron_affinity": 3.81}, "bottom": {"ionisation_energy": 5.16, "electron_affinity": 1.55}, "gap": 3.61}}, "the_crystal's_edges": {"r²SCAN+rVV10": {"top": {"ionisation_energy": 7.72, "electron_affinity": 3.22}, "bottom": {"ionisation_energy": 5.6, "electron_affinity": 1.1}, "gap": 4.5}, "one-shot HSE06": {"top": {"ionisation_energy": 8.47, "electron_affinity": 2.75}, "bottom": {"ionisation_energy": 6.35, "electron_affinity": 0.62}, "gap": 5.72}, "HSE06": {"top": {"ionisation_energy": 8.49, "electron_affinity": 2.86}, "bottom": {"ionisation_energy": 6.23, "electron_affinity": 0.6}, "gap": 5.63}}}, "r²SCAN+rVV10_structure": {"about": "Coordinations are Hoppe's effective ones, with their weighted bond lengths. An anion's charge is Bader's, with its hydrogens'. A face's anions are those down to 1.2 Å under its outer layer of cations.", "space_group_within_0.05_A": "P1", "its_cut_leaves_two_like_faces": false, "the_crystal": {"coordination": 6.8, "bond_A": 2.139, "bader_charge_e": 2.67, "anions": ["4 O on 3 cations at 2.11 Å, -1.33 e", "4 O on 4 cations at 2.18 Å, -1.34 e"]}, "layers_of_cations_from_the_top": {"coordination": [4.8, 6.1, 6.5, 6.5, 6.6, 6.7, 6.6, 5.2], "bond_A": [2.06, 2.107, 2.133, 2.126, 2.126, 2.136, 2.128, 2.064], "bader_charge_e": [2.59, 2.66, 2.68, 2.67, 2.67, 2.67, 2.65, 2.57]}, "spacings_between_them_A": [1.604, 1.93, 1.863, 1.838, 1.721, 2.061, 1.347], "their_changes_from_the_crystal's_percent": [-11.8, 6.1, 2.4, 1.1, -5.4, 13.3, -25.9], "each_face's_anions_and_any_foreign_ones_inside": {"top": ["2 O on 2 cations at 1.99 Å, -1.24 e", "3 O on 3 cations at 2.14 Å, -1.31 e"], "bottom": ["1 O on 2 cations at 2.01 Å, -1.25 e", "3 O on 3 cations at 2.14 Å, -1.32 e"]}, "cell_A": [[5.039, 0.0, 0.0], [0.0, 7.304, 0.0], [0.0, 0.0, 27.8]], "fractional_positions": {"O": "0.8627 0.9855 0.7485; 0.5253 0.4588 0.7250; 0.0184 0.5883 0.7189; 0.4326 0.0071 0.7092; 0.0187 0.2298 0.6730; 0.4493 0.7234 0.6530; 0.9168 0.8510 0.6511; 0.5052 0.2626 0.6467; 0.9623 0.5010 0.6111; 0.5304 0.9879 0.5878; 0.0524 0.1004 0.5795; 0.4967 0.5204 0.5772; 0.0579 0.7573 0.5438; 0.4794 0.2470 0.5222; 0.9494 0.3629 0.5159; 0.5403 0.7808 0.5147; 0.9790 0.0124 0.4708; 0.5370 0.5081 0.4559; 0.4851 0.0349 0.4510; 0.0658 0.6247 0.4496; 0.0549 0.2845 0.4129; 0.4662 0.7681 0.3906; 0.5391 0.2870 0.3848; 0.9393 0.8713 0.3813; 0.9840 0.5359 0.3366; 0.5187 0.0248 0.3255; 0.4811 0.5386 0.3236; 0.0414 0.1354 0.3223; 0.9868 0.8119 0.2722; 0.4174 0.2767 0.2586; 0.4698 0.7872 0.2576; 0.9075 0.3987 0.2515", "Zr": "0.7258 0.7671 0.7150; 0.2551 0.0053 0.6457; 0.7431 0.2780 0.5852; 0.2689 0.5297 0.5176; 0.7417 0.7855 0.4499; 0.2445 0.0477 0.3915; 0.7187 0.2998 0.3121; 0.2010 0.5566 0.2702", "Hf": "0.7004 0.2112 0.7149; 0.2434 0.4843 0.6688; 0.7381 0.7371 0.5905; 0.2751 0.9980 0.5241; 0.7381 0.2574 0.4595; 0.2805 0.5098 0.3941; 0.7153 0.7721 0.3252; 0.2656 0.0237 0.2703"}}, "notes_on_the_results": {"doubts": ["By formal charges, the crystal's polarisation and any moved ions leave over 11 μC/cm² on each face. So its energy and stress include those of the field and the changed polarisation throughout it, and aren't its faces' own.", "Any faces with which it leaves its phase are passed over, so its faces needn't be those that it has at other thicknesses.", "No barrier towards the lower film was calculated, so this one may only rest on a shoulder on the way there."]}, "run_times": ["a crystal's r²SCAN+rVV10 relaxation in VASP, with steps from PET-MAD, 5 runs (12 to 24 atoms): 246 to 776 s each on 16 vCPUs (AMD EPYC, Intel Xeon).", "a search of the faces with the learned potential PET-MAD, 2 runs (48 atoms): 270 to 312 s each on 16 vCPUs (AMD EPYC).", "a film's r²SCAN+rVV10 relaxation in VASP, with steps from PET-MAD, 5 runs (48 atoms): 386 to 1,364 s each on 16 vCPUs (AMD EPYC, Intel Xeon).", "relaxations with the learned potential PET-MAD, 4 runs (48 atoms): 37 to 87 s each on 8 vCPUs (AMD EPYC, Intel Xeon).", "a film's single points in VASP, in r²SCAN+rVV10, r²SCAN, PBEsol and the LDA, with Bader's charges by critic2 (48 atoms): 1,227 s on 16 vCPUs (AMD EPYC).", "a film's one-shot HSE06 single point in VASP, after one in r²SCAN+rVV10 (48 atoms): 612 s on 16 vCPUs (AMD EPYC).", "a film's HSE06 single point in VASP, after one in r²SCAN+rVV10 (48 atoms): 5,408 s on 32 vCPUs (Intel Xeon).", "a crystal's single points in VASP, in r²SCAN+rVV10, r²SCAN, PBEsol and the LDA, with Bader's charges by critic2 (12 atoms): 143 s on 8 vCPUs (Intel Xeon).", "a crystal's one-shot HSE06 single point in VASP, after one in r²SCAN+rVV10, 3 runs (12 atoms): 174 to 288 s each on 8 vCPUs (AMD EPYC).", "a crystal's HSE06 single point in VASP, after one in r²SCAN+rVV10, 3 runs (12 atoms): 929 to 1,161 s each on 32 vCPUs (AMD EPYC).", "a crystal's single points in VASP, in r²SCAN+rVV10, r²SCAN, PBEsol and the LDA, with Bader's charges by critic2, 2 runs (12 atoms): 169 to 322 s each on 16 vCPUs (AMD EPYC)."]}